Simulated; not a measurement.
{"formula": "CeUCl6", "space_group": "P-6", "property": "altermagnetism and spin splitting", "method": {"name": "r²SCAN+U (U = 1 eV on Ce and 1 eV on uranium)", "program": "dft", "known_error": "Its classing of a given order agreed with a second analysis for all 137 antiferromagnets in our tests, so it is as sure as the calculated order and structure."}, "notes": ["These values belong to the calculated collinear order, which may well not be the real one, and another order would have others.", "The values leave out spin–orbit coupling.", "The remaining notes are on the crystal's structure and ground state.", "The moments on uranium are the spins alone, without the orbital moment, which opposes the spin and is usually as large or larger. The real moments on uranium, and their order, may be quite different, or they may vanish.", "In our tests on UO₂, CeO₂ and CeF₃, the gap in r²SCAN+U was about 1 to 3 eV too narrow (against the measured gaps in Chen and Kaltsoyannis, J. Phys. Chem. C 126, 11426, 2022; Lukens et al., Chemical Science, 2023; and Itoh et al., Journal of Luminescence, 2009).", "With spin–orbit coupling a gap in r²SCAN+U is usually too narrow, so it needn't be nearer the real one than the gap without.", "r²SCAN+U can choose the wrong magnetic order, or give one to a crystal that really has none."], "caution": "The crystal's structure or ground state is in some doubt; see the notes after the results.", "values": {"is_altermagnet": false, "largest_spin_moment_within_a_sphere_μB": 2.77}, "structure": {"cell": {"a": 7.52, "c": 4.321}, "sites": [["Ce", "1a", 0, 0, 0], ["U", "1d", "1/3", "2/3", 0.5], ["Cl", "3j", 0.056, 0.4197, 0], ["Cl", "3k", 0.2763, 0.2472, 0.5]], "relaxed_in": "r²SCAN+U (U = 1 eV on Ce and 1 eV on uranium)", "starting_structure": "a calculated one from the Open Quantum Materials Database"}, "ground_state": {"method": "r²SCAN+U", "program": "dft", "energy_above_hull_meV_per_atom": 0, "magnetic_order": "antiferromagnetic"}, "notes_on_the_results": {"notes": ["In the calculated order, U spins are parallel out to 4.32 Å, and opposed in 2/3 of the U–U pairs at 7.52 Å and in none at 8.64 Å. In the calculated order, Ce spins are parallel out to 4.32 Å, and opposed in 2/3 of the Ce–Ce pairs at 7.52 Å and in none at 8.64 Å. The real crystal's pattern can be another.", "It isn't an altermagnet, since a translation takes one spin's atoms to the other's, which makes the two spins' bands the same at every k-point. None of the orders that were searched is one.", "The remaining notes are on the crystal's structure and ground state.", "An order of the f orbitals strains the crystal by up to 0.4% and shifts atoms by up to 0.02 Å, which is averaged out in the structure that is given."]}}